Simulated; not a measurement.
{"property": "XPS core-level shifts at a defect", "host": "β-Si₃N₄", "formula": "Si3N4", "space_group": "P6_3/m", "defect": "C on a site of Si next to an interstitial O", "symbol": "C_Si–O_i(-2)", "charge": -2, "series": ["Core-level shifts of O in β-Si₃N₄", "Core-level shifts of C in β-Si₃N₄", "Core-level shifts of the host's atoms around a guest on a site of Si next to an interstitial O in β-Si₃N₄"], "method": "Every value is calculated by DFT, and not measured, in the plane-wave PAW program VASP 6.6.1. The cell has 168 sites, on a lattice from r²SCAN in our DFT code, with one mean-value k-point, a cutoff of 410 eV and the PAW files C, N, O and Si_GW. The start is the lowest state of this charge in an earlier search of many sites, shapes and spins, in r²SCAN and HSE06. Its relaxation is in the meta-GGA r²SCAN, as a closed shell. That state's bonds, charges and core levels are used to choose at most three atoms, within 5.5 Å of the defect. On that structure, r²SCAN, the screened hybrid HSE06 and the GGA PBEsol give each one's binding energy as the difference of two total energies (ΔSCF), without and with a whole core hole. Its electron leaves the cell, the valence electrons relax, and the atoms and the other core electrons are held. The hole has no spin, and there is no spin–orbit coupling. Such an energy holds a constant of the PAW file, so only its shift is given, from a reference in the same supercell. Our own code aligns each cell with the perfect one by its far atoms' core levels, and takes out the potential of a charged defect's images, as Kumagai and Oba's point charges (Phys. Rev. B 89, 195205) in the crystal's calculated static permittivity. Bader charges are from critic2, with the smooth valence density summed in the whole density's basins, so they can differ from all-electron ones. The warm-ups start from neutral atoms' density, which in a charged cell draws a harmless warning from VASP's mixer (BRMIX).", "definitions": "A positive shift is to a higher binding energy. It's that between two peaks of one sample, with one Fermi level, in the limit of few defects. A defect that moves the Fermi level also moves all the peaks together, which isn't counted. A charged defect's own potential is counted, with no screening by free carriers or by a nearby defect of the other sign. The initial-state part is from the Kohn–Sham core level in the ground state, and the screening part is the rest, which is negative where the electrons screen the hole better than at the reference. The final state is the one that an SCF with a closed shell reached, and there are no satellites, widths or intensities. Few atoms lie beside a dilute defect, so a shift doesn't show that its peak could be seen. A small v is a vacancy.", "lab_check": "This method missed its lab check, whose mark was a mean miss of 25%. On 36 shifts of a host's atom with one or two known bonds changed, r²SCAN's mean miss was 0.63 eV, or 56% of the measured shifts' mean size (59% in HSE06 and 52% in PBEsol). Of the 34 that were measured at 0.3 eV or more, it gave 33 the right sign and 1 almost no shift, but it gave the smaller shift of Si–H in silicon the wrong sign. All are lines of O, C, Si, Ge or As, so no metal's line was checked, and none was measured at a lone defect in a bulk crystal. They are of the same bond at a surface, at an interface or in a film, where its strain, screening and charge differ. Our shift was too large in 13 of the 14 where our defect was charged (mostly O–H), and too small in 15 of the 22 where it was neutral. On 6 shifts between two forms of a guest, mostly in heavily doped or implanted samples, r²SCAN's mean miss was 2.55 eV (89%), with every sign right. Most of that miss is from two shifts in SiO₂ between forms of opposite charge, which it made about 2.5 times too large.", "known_error": "In our tests in r²SCAN, a cell about twice as large moved 35 shifts at 16 charged defects by a mean 0.02 eV (1.5% of their mean size) and at most 0.08, and 12 shifts at 6 neutral ones by a mean 0.04 eV (6%) and at most 0.15, at a deep defect in silicon. A cutoff of 600 eV with harder PAW files for the light elements moved 20 shifts by a mean 0.01 eV (0.7%). Like atoms' core levels in the perfect cells differ by up to 0.04 eV, and mostly by under 0.01, so a shift of under 0.1 eV means little. Searching 61 defects again, with three times the random moves, found a lower state at 7 of their 183 stable charges (4%).", "notes": ["A list of an atom's neighbours stops at twelve or fourteen, and may skip mere contacts, so more atoms can lie within its range of lengths."], "lines": [{"line": "O 1s", "atom": "O1", "which": "the defect's own O", "neighbours_in_r²SCAN": "1 C at 1.23 Å", "Bader_charge_in_r²SCAN_e": -1.25, "against": "the line of O_N(+1) in the same crystal", "shift_eV": {"r²SCAN": -4.1, "HSE06": -4.08, "PBEsol": -3.97}, "agreement_between_methods": "The three methods agree on the sign. They span 0.13 eV, or 3% of their mean size.", "parts_in_r²SCAN_eV": {"initial_state": -4.03, "screening": -0.07}, "alignment_and_images_included_in_r²SCAN_eV": -1.29, "reference_sites_in_r²SCAN": [{"neighbours": "3 Si at 1.80 Å", "Bader_charge_e": -1.69}]}, {"line": "C 1s", "atom": "C2", "which": "the defect's own C", "neighbours_in_r²SCAN": "1 O at 1.23 Å and 2 N at 1.43 to 1.44 Å", "Bader_charge_in_r²SCAN_e": 1.78, "against": "the line of C_Si(0) in the same crystal", "shift_eV": {"r²SCAN": -1.87, "HSE06": -1.71, "PBEsol": -1.97}, "agreement_between_methods": "The three methods agree on the sign. They span 0.26 eV, or 14% of their mean size.", "parts_in_r²SCAN_eV": {"initial_state": -2.12, "screening": 0.25}, "alignment_and_images_included_in_r²SCAN_eV": -0.79, "reference_sites_in_r²SCAN": [{"neighbours": "4 N at 1.52 to 1.54 Å", "Bader_charge_e": 1.2}]}, {"line": "N 1s", "atom": "N3", "which": "the N whose bonds the defect changes most, or one of several such, which is on or near a site of its own, 1.4 Å from the nearest part of the defect", "neighbours_in_r²SCAN": "1 C at 1.43 Å and 2 Si at 1.77 to 1.79 Å", "Bader_charge_in_r²SCAN_e": -1.85, "against": "the line of N on the same kind of site in the perfect crystal", "shift_eV": {"r²SCAN": -0.12, "HSE06": -0.11, "PBEsol": -0.16}, "shift_from_the_mean_line_of_all_its_sites_eV": {"r²SCAN": -0.01, "HSE06": -0.01, "PBEsol": -0.06}, "agreement_between_methods": "The three methods agree on the sign. They span 0.05 eV, or 38% of their mean size.", "parts_in_r²SCAN_eV": {"initial_state": -0.03, "screening": -0.09}, "alignment_and_images_included_in_r²SCAN_eV": -0.85, "reference_sites_in_r²SCAN": [{"is_this_atom's": true, "share": 0.75, "neighbours": "3 Si at 1.73 to 1.74 Å", "Bader_charge_e": -2.31, "shift_from_the_mean_eV": 0.1}, {"share": 0.25, "neighbours": "3 Si at 1.73 Å", "Bader_charge_e": -2.31, "shift_from_the_mean_eV": -0.3}]}], "structure_in_r²SCAN": {"shape": "One O lies between the sites, with 1 C at 1.23 Å, 8 N at 2.26 to 2.92 Å and 3 Si at 2.74 to 2.89 Å. One C lies between the sites, with 1 O at 1.23 Å and 2 N at 1.43 to 1.44 Å. A 4-fold site of Si is empty, 2.48 Å from the O and 1.44 Å from the C. Those two atoms are 1.23 Å apart.", "largest_force_eV_per_Å": 0.03, "triplet_above_the_closed_shell_at_this_structure_and_k_point_eV": 3.72, "nearest_and_most_shifted_atoms": {"columns": "atom, x, y and z (Å from the defect's middle), Bader charge (e), and initial-state shift (eV; C 1s, N 1s, O 1s and Si 2p) from its own site in the perfect crystal, or for one of the defect's own atoms from its reference", "rows": ["O1 -1.043 0.605 -0.148 -1.25 -4.03", "C2 -0.134 -0.096 0.284 +1.78 -2.12", "N3 0.785 0.400 1.256 -1.85 -0.03", "N4 -0.233 -1.501 0.001 -1.86 -0.26", "N5 2.648 -1.616 -0.105 -2.21 -3.39", "N6 1.264 0.568 -1.702 -2.19 -3.29", "Si7 -1.081 -2.119 1.380 +3.08 -0.80", "N8 0.221 2.804 -0.175 -2.29 -1.20", "N9 -3.711 0.849 -0.132 -2.30 -0.81", "Si10 0.923 2.183 1.262 +3.07 -0.64", "Si11 -1.430 3.316 -0.154 +3.08 -0.80", "Si12 -1.003 -1.974 -1.542 +3.07 -0.58", "Si13 1.126 -0.560 2.698 +3.07 -0.49", "Si14 -3.449 -0.868 -0.126 +3.08 -0.65", "Si15 1.214 -0.447 -2.971 +3.08 -1.83", "N16 -2.626 -1.340 -1.579 -2.31 -0.78", "Si17 4.095 -0.896 -0.143 +3.07 -1.91", "Si18 2.381 -3.209 -0.135 +3.07 -1.88", "Si19 1.013 2.179 -1.631 +3.07 -1.85", "N20 4.016 0.859 -0.141 -2.31 -1.22"]}, "references": {"C_Si(0)": "One C lies on a 4-fold site of Si, with 4 N at 1.52 to 1.54 Å.", "O_N(+1)": "One O lies on a 3-fold site of N, with 3 Si at 1.80 Å. The site of N that holds O is of kind 2 of 2, which has 3 Si at 1.73 Å in the perfect crystal."}, "primitive_cell_Å": ["0.0000 0.0000 -2.9061", "3.8027 -6.5865 0.0000", "-7.6055 0.0000 0.0000"], "supercell_matrix": [[0, 2, 1], [0, 1, -1], [-4, -1, 0]], "nearest_image_Å": 13.2}, "run_times": ["r²SCAN relaxation in VASP, with core levels and a triplet's single point, 2 runs (168 to 169 atoms): 621 to 1,043 s each on 16 vCPUs (AMD EPYC).", "r²SCAN relaxation of the perfect cell in VASP, with core levels and Bader charges (168 atoms): 447 s on 16 vCPUs (AMD EPYC).", "r²SCAN relaxation in VASP, with core levels, a triplet's single point and Bader charges (168 atoms): 821 s on 16 vCPUs (AMD EPYC).", "r²SCAN single point in VASP, and its Bader charges in critic2, 4 runs (168 to 169 atoms): 226 to 279 s each on 16 vCPUs (AMD EPYC).", "r²SCAN single points without a core hole and with each, in VASP, from a semilocal warm-up, 4 runs (168 to 169 atoms): 317 to 1,426 s each on 16 vCPUs (AMD EPYC).", "HSE06 single point without a core hole, in VASP, from a semilocal warm-up, 4 runs (168 to 169 atoms): 684 to 1,038 s each on 16 vCPUs (AMD EPYC, Intel Xeon).", "HSE06 single point with a core hole, in VASP, from a semilocal warm-up, 7 runs (168 to 169 atoms): 729 to 1,046 s each on 16 vCPUs (AMD EPYC, Intel Xeon).", "PBEsol single points without a core hole and with each, in VASP, from a semilocal warm-up, 4 runs (168 to 169 atoms): 159 to 310 s each on 16 vCPUs (AMD EPYC, Intel Xeon).", "PBEsol single point without a core hole, in VASP, from a semilocal warm-up (168 atoms): 168 s on 16 vCPUs (AMD EPYC)."]}